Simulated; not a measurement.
{"formula": "HgCdTeSe", "space_group": "R3m", "property": "point defect", "of": {"defect": "Se vacancy"}, "method": {"name": "r²SCAN+rVV10 supercell at one k-point, searched from several starting structures in PBEsol, corrected for its size, and set against HSE06's band edges", "program": "VASP 6.6.1, with our DFT code for the band edges and the permittivity, and pydefect 0.10.1 for the correction", "known_error": "Seven anion vacancies' levels were 0.6 eV from measured ones on average; formation energies were 0.5 eV off for Schottky and Frenkel pairs, nearly all in halides, and a like calculation of neutral oxygen vacancies was 0.8 eV off; those tests had no host whose gap r²SCAN closes."}, "notes": ["Charges from +2 to 0 were calculated, in a supercell of 48 atoms whose images lie 11.8 Å apart. There, at one mean-value k-point, away from Γ, VASP relaxed eight defect structures with PBEsol, and then, with r²SCAN+rVV10, the best at each charge that the defect held. A relaxation stops, often at its first step in the second functional, once it is predicted to gain under 4 meV more in the first or 8 meV in the second, and that gain is counted. One that runs out of steps may have up to 50 meV left. The size correction (after Kumagai and Oba) uses a static permittivity of 13.4 to 15.1 by axis, from our DFT code's perturbation theory with r²SCAN. That functional gives this crystal next to no gap, so the permittivity is a rough one, from a coarse k-mesh that avoids the points of high symmetry.", "Only the nearest neighbours are listed, so longer bonds may be left out."], "caution": "Some of these results are doubtful; see the notes after them.", "values": {"host_band_gap_eV": 0.4, "stable_charges": [0], "further_charges_may_be_stable": true, "transition_levels": [], "formation_energy_with_fermi_level_at_valence_band_top_eV": {"+2": 1.19, "0": 1.14}, "formation_energy_with_fermi_level_in_mid_gap_eV": 1.14, "growth_for_these_energies": {"favours_the_defect": "most", "chemical_potentials_from_elements_at_0_K_eV": {"Se": -0.74}, "in_equilibrium_with": ["the phases into which the crystal would decompose, in its place", "elemental Hg", "solid CdSe from the Materials Project", "solid HgTe from the Materials Project", "solid CdTe from the Materials Project"]}, "opposite_growth": {"chemical_potentials_from_elements_at_0_K_eV": {"Se": -0.18}, "in_equilibrium_with": ["the phases into which the crystal would decompose, in its place", "elemental Te", "solid HgTe from the Materials Project", "solid HgSe from the Materials Project"], "adds_to_formation_energy_eV": 0.56}}, "structure": {"cell": {"a": 4.474, "c": 21.856}, "sites": [["Hg", "3a", 0, 0, 0], ["Cd", "3a", 0, 0, 0.4892], ["Te", "3a", 0, 0, 0.6189], ["Se", "3a", 0, 0, 0.122]], "relaxed_in": "r²SCAN+rVV10", "starting_structure": "a calculated one from the Alexandria database"}, "ground_state": {"method": "r²SCAN+rVV10", "program": "our DFT code", "energy_above_hull_meV_per_atom": 41, "magnetic_order": "none"}, "notes_on_the_results": {"notes": ["Aligned by the mean electrostatic potential, HSE06's valence-band top lies 0.19 eV below r²SCAN+rVV10's, and its conduction-band bottom 0.21 eV above r²SCAN+rVV10's, whose gap is 0.00 eV with the supercell's settings. Since its bands meet or nearly do, r²SCAN+rVV10's edges needn't be the same states as HSE06's, so whatever rests on them is rough. Spin–orbit coupling is left out, and may narrow that gap by up to a few tenths of an eV. Unless it is said below, a deep level stays put while those edges move, so its depth changes by that edge's shift.", "The defect is neutral at every Fermi level, with no level in the gap. No positive state was found to be stable in the gap (though the crossing (+2/0) lies only 0.02 eV inside the valence band).", "At a charge of 0, one Hg atom nearby moves 1.8 Å towards the site, and then has 1 Cd at 2.89 Å and 3 Te at 3.36 to 3.50 Å.", "At a charge of +2 it or the atoms near it can rearrange, but the best such structure that was found misses being stable by 0.04 eV where it comes nearest: its nearest Hg (at first 2.67 Å away) moves about 0.8 Å outwards, and its 3 nearest Cd (at first 2.69 Å away) move about 0.8 Å outwards.", "These energies put the crystal 41 meV per atom above its competing phases of other formulas, so it is taken as level with them, which narrows the chemical potentials' range or fixes them.", "No run was made at a negative charge, since the search stops where PBEsol shows no level of the defect's own for more electrons, so such a state isn't ruled out.", "The remaining notes are on the crystal's structure and ground state.", "The ground state's bands, in r²SCAN+rVV10, touch or overlap only slightly, and that functional can close a real gap."]}, "run_times": {"this_property": ["Our DFT code, r²SCAN single point, 2 runs (4 atoms): 7 s (108 k-points) and 29 s (1,728 k-points) on 4 vCPUs (AMD EPYC).", "Our DFT code, r²SCAN single point with band energies, 2 runs (4 atoms, 392 k-points): 11 s (bands at 3 k-points) and 26 s (bands at 180 k-points) on 4 vCPUs (AMD EPYC).", "Our DFT code, r²SCAN single point with band energies (4 atoms, 392 k-points, bands at 663 k-points): 16 s on 16 vCPUs (AMD EPYC).", "Our DFT code, HSE06 single point (4 atoms, 108 k-points): 21 s on 16 vCPUs (AMD EPYC).", "Our DFT code, HSE06 single point with band energies (4 atoms, 108 k-points, bands at 3 k-points): 17 s on 16 vCPUs (Intel Xeon 6975P-C).", "Our DFT code, r²SCAN single point with band energies (4 atoms, 196 k-points, bands at 4 k-points): 5 s on 4 vCPUs (Intel Xeon 6975P-C).", "Our DFT code, r²SCAN DFPT permittivity and Born charges with their ground state (4 atoms, 64 k-points): 6.3 min on 4 vCPUs (Intel Xeon Platinum 8124M).", "Our DFT code, r²SCAN DFPT Γ-point phonons with their ground state (4 atoms, 64 k-points): 31 s on one H100 GPU.", "pydefect, finite-size charge corrections, 6 runs: 2 to 3 s each on 4 vCPUs (Intel Xeon), summing to 14 s.", "Its runs, timed or not, include those on the perfect crystal, and any on an element, but not those behind its hull of competing phases."]}}